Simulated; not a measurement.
{"formula": "Na2PtTe2", "space_group": "Cmc2_1", "property": "band gap", "method": {"name": "HSE06, without phonons or spin–orbit coupling, but for the values that name the coupling", "program": "dft", "known_error": "In our tests on nine compounds of Pd, Pt or Ir without moments, none an oxide, fluoride or chloride, HSE06 missed the measured gap by 0.3 eV on average, either way."}, "notes": ["HSE06's band edges were sought on its k-mesh, at points where the ground state's bands lie at or near their edges, and where its own levels pointed to a narrower gap. So a place that symmetry doesn't fix is usually taken from those bands, and is only rough.", "The change that spin–orbit coupling makes to the gap is from HSE06 made self-consistent with it.", "Coordinates of k are in the reciprocal axes of the conventional cell."], "caution": "The crystal's structure or ground state is in some doubt; see the notes after the results.", "values": {"band_gap_eV": 1.42, "gap_type": "indirect", "valence_top_at": "zone-boundary point k = (0, 1, 0)", "conduction_bottom_at": "near k = (0.24, 0.27, 0)", "least_direct_gap_eV": 2.06, "least_direct_gap_at": "near k = (0.18, 0.53, 0)", "band_gap_with_spin_orbit_eV": 1.36, "least_direct_gap_with_spin_orbit_eV": 1.9}, "structure": {"cell": {"a": 3.925, "b": 11.374, "c": 11.986}, "sites": [["Na", "4a", 0, 0.0542, 0], ["Na", "4a", 0, 0.3266, 0.2437], ["Pt", "4a", 0, 0.3596, 0.8869], ["Te", "4a", 0, 0.055, 0.2631], ["Te", "4a", 0, 0.226, 0.5104]], "relaxed_in": "r²SCAN+rVV10", "starting_structure": "a calculated one, made by putting other elements into a structure from the Materials Project or the Crystallography Open Database and relaxing it with the learned potential PET-OMat"}, "ground_state": {"method": "r²SCAN+rVV10", "program": "dft", "energy_above_hull_meV_per_atom": 24, "band_gap_eV": 0.93, "band_gap_with_spin_orbit_eV": 0.88, "magnetic_order": "none"}, "notes_on_the_results": {"notes": ["The remaining notes are on the crystal's structure and ground state.", "Learned potentials relaxed some other structures of this formula and put them higher, and DFT didn't calculate them, so one may still be lower."]}, "run_times": {"this_property": ["HSE06 single point with band energies (10 atoms, 96 k-points, bands at 3 k-points): 76 s on 16 vCPUs (Intel Xeon).", "HSE06 single point with band energies (10 atoms, 12 k-points, bands at 2 k-points): 6 s on 16 vCPUs (AMD EPYC).", "HSE06+SOC single point with band energies (10 atoms, 12 k-points, bands at 2 k-points): 47 s on 16 vCPUs (AMD EPYC).", "Together these used 34 vCPU-minutes."]}}